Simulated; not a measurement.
{"material": "Li on ZnO(0001)", "family": "contacts to zinc oxide and gallium oxide", "design": {"semiconductor": "ZnO", "face": "(0001)", "contact": "Li"}, "name": "Li on ZnO(0001)", "semiconductor": "ZnO", "semiconductor_face": "(0001)", "contact": "Li", "contact_structure": "bcc", "contact_space_group": "Im-3m", "spin": "none, so any magnetic order is left out", "terminating_element": null, "segregated_element": null, "method": "Periodic cells of alternating semiconductor and contact, each with two interfaces and its own orientation of the contact, which takes the strain. The learned potential PET-MAD chose each cell's endings and arrangement. Our DFT code then relaxed all but the semiconductor's middle in r²SCAN (PAW, 480 eV). A barrier joins r²SCAN's Fermi level to the bulk's HSE06 band edges through the electrostatic potential in that middle, with spin–orbit coupling in the valence edge. It is the named face's, and the interface energy is the mean of that face's and the opposite one's. The interface energy is against the bulk semiconductor and the strained contact, whose strain energy is the learned potential's, at the chemical potentials given, which are in the middle of any range that is left free, and against the pure element for any added atoms. That with no reservoir has each cell at the potentials that favour it least, of those that the two crystals allow. A relaxation has settled once its forces are under 0.12 eV/Å and the next step promises under 0.03 eV, or once they are under 0.35 eV/Å and two steps have gained under 0.03 eV.", "check_against_measurements": {"summary": "This method failed its comparison with measurements on such contacts. Against published electron barriers of 28 contacts on ZnO and β-Ga₂O₃, it was 0.57 eV off (root mean square), and 0.28 eV too low on average. The difference between two contacts was 0.75 eV off, which is worse than the 0.25 eV of predicting none, as it makes barriers vary with the metal far more than measured ones do. Compounds and interface energies are unchecked. That comparison came before the search was made to favour stoichiometric faces, and a rerun of most of its cases was still worse than predicting none. The calculated gaps of ZnO and β-Ga₂O₃ are only 2.50 and 4.19 eV, against a measured 3.35 (as quoted in Allen's thesis, University of Canterbury, 2008) and 4.88 (as quoted by Mock et al., Physical Review B 96, 245205, 2017), so hole barriers are probably too low. So these values are this method's, and aren't known to be a real contact's.", "properties": {}}, "notes": ["on this polar face the barrier is rough, as the potential's slope in the semiconductor's middle is followed in a straight line to the face", "every interface is clean and at 0 K; the search lets the outer 3 to 4 Å of each crystal mix, which for a reactive metal can take up most or all of the contact, as that may be only 11 Å thick", "the search is short and can miss the lowest arrangement, and the barriers have no image lowering or band bending", "the k-mesh is shifted to leave out the zone's centre, so states at a band's very edge aren't sampled; a negative barrier means that the Fermi level lies in the band, and its size is rough", "VASP supplied the band edges' small steps from the k-mesh to the true extrema, and the spin–orbit shift", "in choosing the cells, any more or less O than a stoichiometric face has was priced at whichever end of the semiconductor's range of chemical potentials favours it least", "the search could add or remove outer atoms, so the element that meets the contact needn't be the one that usually ends this face"], "caution": "Some of these results are doubtful; see the notes after them.", "electron_barrier_eV": -1.33, "hole_barrier_eV": 3.83, "hse06_band_gap_eV": 2.5, "interface_energy_J_per_m2": -6.88, "interface_energy_with_no_reservoir_J_per_m2": -4.47, "values_are": "means over the cells", "cells_without_a_result": 0, "barrier_standard_error_eV": 0.27, "barrier_standard_error_is": "from the 0.27 eV by which such a contact's cells usually scatter", "chemical_potentials_against_the_elements_eV": {"Zn": -1.64, "O": -1.64, "Li": 0.0}, "cells": [{"contact_face": "(211)", "contact_strains_percent": [-1.2, -6.8], "area_angstrom2": 27.3, "formula": "Li19O29Zn24", "electron_barrier_eV": -1.33, "hole_barrier_eV": 3.83, "interface_energy_J_per_m2": -6.88, "rough_electron_barrier_at_the_opposite_face_eV": 0.2, "depth_of_the_deepest_atom_whose_bonding_differs_from_the_bulks_angstrom": 5.2, "k_mesh": [6, 6, 1], "largest_force_eV_per_angstrom": 0.078, "relaxation_settled": true, "thickest_mixed_layer_angstrom": 4.1, "contact_atoms": 19, "contact_atoms_over_3.6_angstrom_from_the_semiconductors": 0, "structure_from_the_learned_potential": {"lattice_angstrom": [[0.0, 5.61, 0.0], [-4.858, -2.805, 0.0], [-2.063, -1.32, 31.062]], "species": ["O", "Li", "Li", "Li", "O", "O", "Li", "Li", "Li", "O", "Zn", "Zn", "Zn", "O", "O", "O", "Zn", "Zn", "Zn", "O", "O", "O", "Zn", "Zn", "Zn", "O", "O", "O", "Zn", "Zn", "Zn", "O", "O", "O", "Zn", "Zn", "Zn", "O", "O", "O", "Zn", "Zn", "Zn", "O", "O", "O", "Zn", "Zn", "Zn", "Zn", "Zn", "Zn", "O", "O", "Li", "Li", "Li", "O", "O", "Li", "Li", "O", "Li", "Li", "Li", "Li", "O", "O", "Li", "Li", "Li", "Li"], "cartesian_positions_angstrom": [[-2.985, 1.471, -15.676], [-1.622, 0.9, -14.391], [-3.824, -0.168, -14.508], [-3.473, 2.162, -13.895], [-4.598, -1.901, -14.072], [-2.906, 0.559, -13.009], [-3.482, -1.184, -12.456], [-1.138, 0.637, -12.222], [-4.231, 1.027, -11.768], [-0.127, 5.338, -10.934], [-0.092, 1.98, -10.097], [-1.535, 4.302, -10.117], [-3.225, 2.666, -10.02], [-3.249, 1.893, -8.212], [-0.011, 1.843, -8.136], [-1.593, 4.662, -8.153], [-3.225, 0.011, -7.573], [-0.01, 5.592, -7.466], [-1.621, 2.789, -7.463], [-3.236, 0.007, -5.593], [0.002, -0.0, -5.52], [-1.62, 2.803, -5.521], [0.017, 1.878, -4.9], [-1.634, 4.682, -4.898], [-3.24, 1.855, -4.893], [0.0, 1.87, -2.929], [-1.619, 4.675, -2.929], [-3.239, 1.87, -2.929], [-3.239, 0.0, -2.296], [0.0, 0.0, -2.296], [-1.619, 2.805, -2.296], [-3.239, 0.0, -0.316], [0.0, 0.0, -0.316], [-1.619, 2.805, -0.316], [0.0, 1.87, 0.316], [-1.619, 4.675, 0.316], [-3.239, 1.87, 0.316], [0.0, 1.87, 2.296], [-1.619, 4.675, 2.296], [-3.239, 1.87, 2.296], [-3.239, 0.0, 2.929], [0.0, 0.0, 2.929], [-1.619, 2.805, 2.929], [-3.241, -0.005, 4.948], [-0.012, -0.003, 4.91], [-1.622, 2.813, 4.942], [-0.022, 1.86, 5.516], [-1.599, 4.65, 5.594], [-3.245, 1.896, 5.523], [-1.497, 2.646, 8.442], [-2.947, -0.163, 7.568], [-0.388, 5.378, 7.775], [0.136, 1.727, 7.558], [-3.427, 1.763, 7.525], [0.618, 1.429, 9.523], [-1.837, -0.942, 9.815], [-3.548, 1.675, 9.43], [-3.253, 0.038, 10.31], [-0.18, -0.2, 10.13], [-0.035, 3.543, 10.865], [-4.697, -2.727, 11.984], [-3.793, 1.486, 12.974], [-1.551, 1.095, 10.779], [-3.527, -0.35, 12.129], [-2.443, -2.898, 12.732], [-5.463, -4.912, 13.441], [-0.666, 1.761, 12.514], [-2.39, -1.201, 13.54], [-1.978, 0.611, 13.346], [-4.286, -1.073, 14.076], [-1.712, -1.36, 15.292], [-3.894, -4.159, 14.792]]}, "structure_relaxed_in_r2scan": {"lattice_angstrom": [[0.0, 5.61, 0.0], [-4.858, -2.805, 0.0], [-2.271, -1.229, 31.076]], "species": ["O", "Li", "Li", "Li", "O", "O", "Li", "Li", "Li", "O", "Zn", "Zn", "Zn", "O", "O", "O", "Zn", "Zn", "Zn", "O", "O", "O", "Zn", "Zn", "Zn", "O", "O", "O", "Zn", "Zn", "Zn", "O", "O", "O", "Zn", "Zn", "Zn", "O", "O", "O", "Zn", "Zn", "Zn", "O", "O", "O", "Zn", "Zn", "Zn", "Zn", "Zn", "Zn", "O", "O", "Li", "Li", "Li", "O", "O", "Li", "Li", "O", "Li", "Li", "Li", "Li", "O", "O", "Li", "Li", "Li", "Li"], "cartesian_positions_angstrom": [[-2.774, 1.429, -15.736], [-1.402, 0.869, -14.25], [-3.634, -0.06, -14.658], [-3.274, 2.254, -14.012], [-4.366, -1.822, -14.323], [-2.947, 0.682, -13.028], [-3.642, -1.101, -12.631], [-1.673, 0.774, -11.685], [-4.417, 1.193, -11.961], [-0.295, 5.388, -10.901], [0.19, 2.092, -10.101], [-1.557, 4.135, -10.106], [-3.379, 2.582, -10.008], [-3.287, 1.861, -8.166], [-0.015, 1.816, -8.14], [-1.622, 4.608, -8.145], [-3.236, -0.026, -7.567], [-0.054, 5.567, -7.476], [-1.638, 2.74, -7.481], [-3.24, -0.013, -5.579], [-0.011, -0.016, -5.518], [-1.627, 2.781, -5.524], [0.008, 1.862, -4.904], [-1.638, 4.659, -4.902], [-3.249, 1.843, -4.9], [0.0, 1.87, -2.929], [-1.619, 4.675, -2.929], [-3.239, 1.87, -2.929], [-3.239, 0.0, -2.296], [0.0, 0.0, -2.296], [-1.619, 2.805, -2.296], [-3.239, 0.0, -0.316], [0.0, 0.0, -0.316], [-1.619, 2.805, -0.316], [0.0, 1.87, 0.316], [-1.619, 4.675, 0.316], [-3.239, 1.87, 0.316], [0.0, 1.87, 2.296], [-1.619, 4.675, 2.296], [-3.239, 1.87, 2.296], [-3.239, 0.0, 2.929], [0.0, 0.0, 2.929], [-1.619, 2.805, 2.929], [-3.249, -0.008, 4.951], [-0.006, -0.002, 4.922], [-1.623, 2.813, 4.97], [-0.02, 1.856, 5.538], [-1.612, 4.675, 5.533], [-3.246, 1.884, 5.536], [-1.516, 2.669, 8.389], [-2.938, -0.202, 7.631], [-0.405, 5.337, 7.791], [0.128, 1.706, 7.585], [-3.433, 1.733, 7.54], [0.58, 1.452, 9.545], [-1.798, -0.989, 9.896], [-3.541, 1.681, 9.432], [-3.226, 0.029, 10.263], [-0.161, -0.197, 10.146], [0.105, 3.641, 11.023], [-4.694, -2.697, 12.014], [-3.789, 1.458, 12.877], [-1.545, 1.085, 10.783], [-3.488, -0.414, 12.099], [-2.413, -2.929, 12.671], [-5.458, -4.937, 13.443], [-0.663, 1.75, 12.49], [-2.358, -1.223, 13.408], [-1.961, 0.599, 13.349], [-4.246, -1.052, 14.112], [-1.748, -1.311, 15.211], [-3.883, -4.117, 14.763]]}}], "notes_on_the_results": {"notes": ["in cell 1 one or more of the contact's atoms have at least four O neighbours, as in their oxide, which the mixed layer's thickness can miss; the barrier is that of this reacted interface", "in cell 1 the two interfaces together hold much more O than the semiconductor's formula gives, as the search could add and remove atoms; a real contact with less O to draw on could have another barrier", "in cell 1 none of the contact's atoms is clear of the semiconductor's, so the Fermi level is the reacted layer's, which needn't be a metal", "at electron barriers under 0.37 eV the Fermi level is inside r²SCAN's own conduction band, whose electrons may hold the barrier up", "in its cell the two crystals have mixed, so the interface isn't abrupt: the barrier there is that of the mixed layer found, and not of the contact's own crystal and face, and the interface energy includes the heat of that reaction, as far as this thin cell and short search let it go", "the search could add or remove atoms at the chemical potentials given, as if from a reservoir, and the interface energy includes what that gained; had the two crystals been their only source, with pure elements left over, the same cells would give −4.47 J/m², or less if those elements reacted in turn", "in cell 1 the thin contact has sheared, changed its structure or lost its order, as most atoms in its middle have left its crystal's sites, and the interface energy includes what that gained"]}, "run_times": ["structure search with the learned potential PET-MAD, 4 runs (72 to 189 atoms): 510 to 1,072 s each on 16 vCPUs (AMD EPYC).", "r²SCAN relaxation in our DFT code (72 atoms): 168 s on 16 vCPUs (Intel Xeon).", "r²SCAN single point in our DFT code (72 atoms): 77 s on 16 vCPUs (AMD EPYC)."]}